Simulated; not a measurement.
{"formula": "Y2NiGa", "space_group": "P2_1/m", "property": "Bader charges", "method": {"name": "r²SCAN, with Bader's analysis of the density", "program": "our DFT code", "known_error": "In our tests on over 100 crystals, our DFT code's and VASP's mean charges of an element differed by 0.01 e in the median, and by about 0.3 e at most, in perchlorates, where our DFT code's match a calculation with all the electrons."}, "notes": ["A Bader charge is not an oxidation state: in a salt it's usually smaller, and in an alloy it also counts how the atoms share the space.", "Our own script averages the atoms' charges, and gives any maximum of the density on a bond between two like atoms of a non-metal or metalloid to those atoms.", "Electrons between the atoms, as in an electride, count as an atom's unless the density has a maximum there."], "values": {"mean_charges_e": {"Y": 1.51, "Ni": -1.59, "Ga": -1.43}, "mean_basin_volumes_Å3": {"Y": 17.4, "Ni": 24.9, "Ga": 27.8}}, "structure": {"cell": {"a": 5.893, "b": 4.313, "c": 7.424, "beta": 112.05}, "sites": [["Y", "2e", 0.1759, 0.25, 0.4146], ["Y", "2e", 0.7252, 0.25, 0.9321], ["Ni", "2e", 0.174, 0.25, 0.7882], ["Ga", "2e", 0.6231, 0.25, 0.2897]], "relaxed_in": "r²SCAN", "starting_structure": "a calculated one from the Alexandria database"}, "ground_state": {"method": "r²SCAN", "program": "our DFT code", "energy_above_hull_meV_per_atom": 43, "magnetic_order": "none"}, "run_times": {"this_property": ["Our DFT code, r²SCAN single point with Bader charges (8 atoms, 490 k-points): 14 s on 16 vCPUs (AMD EPYC)."]}}